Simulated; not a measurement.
{"formula": "V2W3Cr2", "space_group": "R-3m", "property": "optical response and colour of a metal", "method": {"name": "r²SCAN", "program": "dft", "known_error": "In our tests on 21 metals, its reflectance near 633 nm missed the measured one by 4 percentage points in the median, but by 19 to 28 in copper, TiN and AuAl₂, and in an earlier test by 38 in VN."}, "notes": ["The spectrum is that of independent particles, without local fields or spin–orbit coupling. The free electrons' damping isn't calculated, but taken as 0.1 eV. The transitions between bands are smeared by 0.1 eV, and their lifetimes, which would smooth peaks and dips, are left out.", "A reflectance is a flat surface's at normal incidence, and the colour is that of its mirror reflection in daylight. They and ε are means over polarisations. The film is free-standing and has that mean ε, and the sunlight is AM1.5G. The sphere is far smaller than the wavelength, and a value for a range is a mean over photon energy. The dip is the lowest clear local minimum from 390 to 750 nm, and its place is only rough.", "These are the figures of the magnetic order that is given, and can change much with that order. The plasma energy and colour can be far off if the moments are false.", "The lowest plasmon is taken as the first energy at which ε₁ rises through zero with an ε₂ under 2, or under 5 if that zero is sharp. The strongest peak of energy loss can lie far higher. Over 8 eV ε₁ often grazes zero, so the plasmon can be many eV wide, and another zero could have counted. Its energy hasn't been tested against measurement.", "The remaining notes are on the crystal's structure and ground state.", "r²SCAN puts the magnetic metals Cr, Fe and Co too low in energy beside many of their compounds, so one that has been made can seem unstable, most of all where that element is among its competing phases."], "caution": "The crystal's structure or ground state is in some doubt; see the notes after the results.", "structure": {"cell": {"a": 4.274, "c": 18.554}, "sites": [["V", "6c", 0, 0, 0.4251], ["W", "3a", 0, 0, 0], ["W", "6c", 0, 0, 0.1435], ["Cr", "6c", 0, 0, 0.2868]], "relaxed_in": "r²SCAN", "starting_structure": "a calculated one from the Alexandria database"}, "values": {"unscreened_plasma_energy_of_free_electrons_eV": 5.34, "least_unscreened_plasma_energy_over_polarisations_eV": 4.9, "polarisation_of_plasmon_and_onset": "across c", "lowest_plasmon_eV": 10.98, "interband_onset_eV": null, "reflectance_percent": {"450 nm": 56, "550 nm": 58, "633 nm": 58, "650 nm": 58}, "permittivity_at_633_nm": {"ε1": 3.2, "ε2": 29}, "dip_in_reflectance": {"wavelength_nm": 400, "reflectance_percent": 53}, "interband_ε2": {"0.5 eV": 60, "0.75 eV": 44, "1 eV": 48, "1.25 eV": 40, "1.5 eV": 34, "2 eV": 29, "3 eV": 21, "5 eV": 18}, "colour_CIELAB": {"L*": 81, "a*": 0, "b*": 1, "C*": 2}, "sunlight_absorbed_by_an_opaque_piece_percent": 37, "daylight_through_a_10_nm_film_percent": 15, "width_of_hyperbolic_range_eV": 0.0, "absorption_of_a_small_sphere_in_water_um2_per_um3": {"400 to 700 nm": 9.8, "700 to 1350 nm": 3.8}, "mean_interband_ε2_from_800_to_2500_nm": 44}, "ground_state": {"method": "r²SCAN", "program": "dft", "energy_above_hull_meV_per_atom": 94, "magnetic_order": "ferrimagnetic", "kind_of_order_is_decided_in_this_method": false}, "notes_on_the_results": {"notes": ["The free electrons' plasma energy is 5.34 eV (5.5 across c and 4.9 along c). The plasmon is given for light polarised across c, where the crystal conducts best. That polarisation's ε₁ first rises through zero at 1.59 eV, but with an ε₂ of 34 that is too damped to count as a plasmon. The lowest zero that is sharp, or has little loss, is the plasmon at 10.98 eV.", "For light polarised across c, the ε₂ of the transitions between bands is already over 1 at 0.3 eV, the lowest energy that is looked at, so no onset is given. A clear window, in which it stays under 1 just above the plasmon, is looked for only where the plasmon lies under 5 eV.", "The absorption of a small sphere of it in water has no strong, clear peak between 0.5 and 5 eV, but rises to 25 μm² per μm³ by 5 eV. The sphere's plasmon needs ε₁ near −3.5 and a small ε₂.", "From 2.72 eV to 2.88 eV, ε₁ is negative for one polarisation and positive for another, and that is the widest of several such stretches. But to count as hyperbolic it has to be larger in size than ε₂ in both, and no such range is 0.05 eV wide. Within that stretch it comes nearest at 2.80 eV, where ε is −0.29 + 24i across c and 1.3 + 22i along c.", "The remaining notes are on the crystal's structure and ground state.", "DFT often gives a metal weak moments that the real one lacks, so this one's may not be real."]}, "run_times": {"this_property": ["r²SCAN single point with independent-particle optics (7 atoms, 1,350 k-points, 115 bands, k·p interpolation between the k-points, spin-polarised): 79 s on 16 vCPUs (AMD EPYC)."]}}